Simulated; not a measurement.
{"reaction": "[HfF₅(OH)]²⁻ + HF ⇌ [HfF₆]²⁻ + H₂O", "what": "Exchange of hydroxide, oxide or water for HF, to give Hf(IV) with 6 × fluoride, at a net charge of −2", "ligand": {"name": "fluoride", "as_a_neutral_molecule": "HF", "SMILES_without_its_movable_protons,_and_with_its_donors_numbered": "[F-:1]"}, "about": "An equilibrium in water at 25 °C and infinite dilution, of the sort that decides what wet etches, cleans and polishes dissolve and keep in solution. A complex here has one central atom, and is given in its lowest form found, with whatever number of bound waters that has. Ions and ligands are crossed to fill series, so many of these species would really precipitate, polymerise or react further, or form too slowly to be seen, and none of that is considered.", "series": ["Exchange of hydroxide, oxide or water for HF, to give M(IV) with 6 × fluoride, at a net charge of −2", "Exchange of hydroxide, oxide or water for L, with a charge of 0, to give Hf(IV) with 6 × L, at a net charge of −2", "Exchange of hydroxide, oxide or water for HF, to give Hf(IV) with n × fluoride, at a net charge of −2", "Exchange of hydroxide, oxide or water for HF, to give Hf(IV) with 6 × fluoride, at a net charge of q"], "method": {"solvent": "There are two models of the water, both inside a continuum. The fuller one gives each solute 12 explicit outer waters, beyond any that are bound to its centre. The other has no outer waters. The continuum has no hydrogen bonds, and hydrates small or highly charged ions too weakly, so without outer waters a reaction that neutralises charge is often too favourable by many powers of ten.", "structures": "The learned potential OrbMol-v2, with a cheap continuum and corrections from DFT, searched the number of bound waters, the donors, the protons' places, the shape and the conformation. The lowest forms were then relaxed in B3LYP-D4 by PySCF, in C-PCM water with SMD's radii, with def2-SVP on H to F, def2-TZVP on heavier atoms (less the main groups' f functions), and diffuse functions on N, chalcogens and halogens. They were ranked by their free energy in ωB97M-V, the main method, less 8 kJ/mol for each bound water, which is our estimate of its gain from outer waters. The lowest was given outer waters, as were any close second and any likely form with one or two more bound waters, which may last only among outer ones. The lowest of those was then taken, by that method and the potential's vibrations, or by DFT's own where those were in doubt. It's used in every method. The model with no outer waters uses the form from which that cluster was begun, which needn't be its own lowest. Except under its clusters, a species is described below as it is with no outer waters.", "outer_waters": "The learned potential searched about 250 arrangements of the outer waters on that form, and B3LYP-D4 relaxed the whole of the likeliest cluster in which the solute keeps its protons and ligands. Its vibrations are from one-sided differences of DFT's forces, less the potential's estimate of their anharmonic error. A solute X has the chemical potential of X(H₂O)₁₂, less that of (H₂O)₁₂ at a twelfth of the liquid's concentration. One minimum so stands for the liquid's many arrangements. Bound waters may come off as it relaxes, which leaves more than 12 outer ones, and those further ones are subtracted at water's own chemical potential. The solute's conformation isn't searched again among the waters, so it may keep an inner hydrogen bond that they would really open. A free ligand, or an ion with only water's ligands, usually has the mean of two or three independent searches. Any CCSD(T) value with outer waters is ωB97M-V's, plus what CCSD(T) changes in the reaction without them, in which each proton is for this counted as H₃O⁺ less H₂O. There is none if a species has another form among the waters.", "free_energies": "All methods share the terms for nuclear motion: a rigid rotor with B3LYP-D4's unscaled harmonic vibrations, from differences of its forces, with Grimme's free-rotor entropy for modes under about 100 cm⁻¹. Small imaginary wavenumbers, which waters' nearly free turns often give, count as real. The terms include the spin's multiplicity and the symmetry number, which for a complex and its clusters is that of its donors on the nearest ideal polyhedron, halved if it's chiral and its ligand isn't. A linear complex has the whole molecule's, if that is larger. Other forms, conformers and orbital degeneracy aren't counted. Solutes are at 1 mol/L, and water is the pure liquid.", "stand_ins": "So it searched again, with a closed-shell element standing in for the centre, for the forms and outer waters of [HfF₅(OH)]²⁻, and for the forms and outer waters of [HfF₆]²⁻. DFT relaxed both results with the real element, and the second was taken if it was clearly lower or a new form.", "energies": "Final energies are single points by PySCF, in the def2-TZVPD basis with density fitting, in SMD's continuum of water at 25 °C, with SMD18's radii for Br and I and at least 2 Å for each metal. Elements past Kr have def2's scalar-relativistic core potentials, and there is no other relativity, no spin–orbit coupling and no counterpoise correction. The second continuum is C-PCM, with 1.2 times the van der Waals radii (1.32 Å for H, and at least 2.4 Å for metals) and no surface tensions. The values in a vacuum are on the same structures. There most ions with two or more negative charges don't bind their last electrons, which only the basis holds in. CCSD(T) is a composite estimate of its basis limit in a vacuum, with ωB97M-V's solvation energy added: Hartree–Fock in quadruple zeta, MP2's correlation extrapolated from triple and quadruple zeta (both by PySCF), and Psi4's DLPNO-CCSD(T) less its local MP2 in triple zeta, with its normal cut-offs, but for a tight one on pairs and looser ones on triples. The bases are jun-cc-pV(n+d)Z for H, B to F and Al to Cl, cc-pwCVnZ for the d block, and aug-cc-pwCVnZ less its highest diffuse shell for the heavier p block, with core potentials from Cu on. The d block's outer cores and the heavier p block's d shells are correlated, and other cores are frozen. On 14 small reactions of ours, the local approximation was 0.014 eV (0.6% of their mean size) from canonical CCSD(T) on average, and at most 0.04 eV (3%), and bound every complex a little too weakly.", "water": "With outer waters, a water molecule's chemical potential is the step from (H₂O)₁₂ to (H₂O)₁₃, by the means of about 16 searches of each. Without them, it's that of one molecule in the continuum, at 55.34 mol/L.", "properties": "Charges, spins and Wiberg's bond orders are of ωB97M-V's orbitals in SMD, in intrinsic atomic orbitals that are built on the free atoms' Hartree–Fock orbitals. The frontier levels are that calculation's too, where the lowest empty one is often a diffuse state, and the dipole is about the centre of mass.", "tests": "Of 464 species that were searched again with twice the starts, 13 came out over 14 kJ/mol lower with outer waters, which is 2.5 powers of ten in a constant, and 13 as much higher. The largest fall was 25 kJ/mol. Of 925 searches of outer waters on ions that had several, 1 ended over 25 kJ/mol above their middle one, or the lower of two. Such a stray is left out, but wouldn't be noticed in a complex with a ligand, which nearly always has only one. In 189 reactions with no outer waters, ωB97M-V/def2-QZVPPD was 2.9 kJ/mol from the main method on average (4.2% of their free energies' mean size). In 189 reactions with no outer waters, ωB97M-V by Psi4 was 0.9 kJ/mol from the main method on average (1.3% of their free energies' mean size).", "runs": "The runs below include those on rival forms, whose warnings needn't apply to the forms that are used."}, "results": [{"model": "with 12 outer waters", "equation": "[HfF₅(OH)]²⁻ + HF ⇌ [HfF₆]²⁻ + H₂O", "known_error": "We found too few measured constants of this sort to check it. As a rough guide, this is the check of our binding constants. Against 553 binding constants that were measured, or follow from measured constants, ωB97M-V's values with 12 outer waters were 2.5 powers of ten off on average (50% of their mean size), with a mean error of +1.8.", "scatter": "Independent searches of one solute's outer waters scatter by about 6 kJ/mol, which here is a standard deviation of about 1.5 in the value.", "log₁₀ K of exchange": {"ωB97M-V": 6.8, "PBE0-D3(BJ)": 6.2, "r²SCAN-D4": 5.5, "CCSD(T)": 6.9}, "agreement": "The 4 methods agree in sign, and span 1.4, or 21% of ωB97M-V's value. They share the structures and the model of the water, whose errors aren't in that spread."}, {"model": "with no outer waters", "equation": "[HfF₅(OH)]²⁻ + HF ⇌ [HfF₆]²⁻ + H₂O", "known_error": "We found too few measured constants of this sort to check it. As a rough guide, this is the check of our binding constants. Against 553 binding constants that were measured, or follow from measured constants, ωB97M-V's values with no outer waters were 9.3 powers of ten off on average (185% of their mean size), with a mean error of +9.3.", "log₁₀ K of exchange": {"ωB97M-V": 11.5, "PBE0-D3(BJ)": 11.5, "r²SCAN-D4": 12.0, "LC-ωPBE-D3(BJ)": 12.0, "CCSD(T)": 11.6}, "agreement": "The 5 methods agree in sign, and span 0.5, or 4% of ωB97M-V's value. They share the structures and the model of the water, whose errors aren't in that spread.", "in_another_continuum": {"ωB97M-V in C-PCM": 11.9}}], "free_energy's_parts_kJ_per_mol": {"ωB97M-V energy in a vacuum": -96.7, "ωB97M-V SMD solvation": 13.0, "B3LYP-D4 nuclear motion, with spin and symmetry": 18.0, "total with no outer waters": -65.6, "ωB97M-V change to the model with outer waters": 26.6, "total with 12 outer waters": -39.0}, "species": [{"species": "[HfF₅(OH)]²⁻", "spin": "singlet", "coordination_number": 6, "shape": "octahedral", "opposite_each_other": ["F and F", "F and F", "F and OH"], "bonds_to_the_centre": [{"donor": "F", "B3LYP-D4_lengths_Å": [2.034, 2.036, 2.04, 2.041, 2.055], "ωB97M-V_bond_orders": [0.59, 0.58, 0.57, 0.57, 0.56]}, {"donor": "OH", "B3LYP-D4_lengths_Å": [2.071], "ωB97M-V_bond_orders": [0.69]}], "ωB97M-V_charges_e": {"Hf": 1.81, "F, on average": -0.65, "OH": -0.58}, "most_positive_proton": {"on": "O", "ωB97M-V_charge_e": 0.383, "B3LYP-D4_bond_length_Å": 0.966}, "ωB97M-V_levels_eV": {"highest filled": -10.523, "lowest empty": 0.982}, "ωB97M-V_dipole_D": 2.41, "ωB97M-V_SMD_solvation_energy_kJ_per_mol": -835.9, "CCSD_T1_diagnostic": 0.0154, "B3LYP-D4_zero_point_energy_kJ_per_mol": 51.8, "symmetry_number": 4, "searched": {"relaxations by the learned potential": 704, "constitutions ranked by DFT": 16, "forms that DFT began to relax": 5}, "its_clusters_with_outer_waters": [{"hydrogen_bonds_given_to_the_outer_waters": 1, "hydrogen_bonds_taken_from_them": 9, "ωB97M-V_charge_on_them_e": -0.44, "B3LYP-D4_bonds_to_the_centre_Å": {"F": [2.027, 2.029, 2.034, 2.071, 2.082], "OH": [2.048]}, "ωB97M-V_chemical_potential_less_that_with_no_outer_waters_kJ_per_mol": -27.0}]}, {"species": "HF", "spin": "singlet", "most_positive_proton": {"on": "F", "ωB97M-V_charge_e": 0.511, "B3LYP-D4_bond_length_Å": 0.936}, "ωB97M-V_most_negative_donor's_charge_e": -0.51, "ωB97M-V_levels_eV": {"highest filled": -14.327, "lowest empty": 2.126}, "ωB97M-V_dipole_D": 2.17, "ωB97M-V_SMD_solvation_energy_kJ_per_mol": -17.9, "CCSD_T1_diagnostic": 0.01, "B3LYP-D4_zero_point_energy_kJ_per_mol": 23.4, "symmetry_number": 1, "searched": {"relaxations by the learned potential": 88, "constitutions ranked by DFT": 1, "forms that DFT began to relax": 1}, "its_clusters_with_outer_waters": [{"hydrogen_bonds_given_to_the_outer_waters": 1, "hydrogen_bonds_taken_from_them": 2, "ωB97M-V_charge_on_them_e": 0.17, "ωB97M-V_chemical_potential_less_that_with_no_outer_waters_kJ_per_mol": -12.1}, {"hydrogen_bonds_given_to_the_outer_waters": 1, "hydrogen_bonds_taken_from_them": 1, "ωB97M-V_charge_on_them_e": 0.16, "ωB97M-V_chemical_potential_less_that_with_no_outer_waters_kJ_per_mol": -9.1}, {"hydrogen_bonds_given_to_the_outer_waters": 1, "hydrogen_bonds_taken_from_them": 2, "ωB97M-V_charge_on_them_e": 0.17, "ωB97M-V_chemical_potential_less_that_with_no_outer_waters_kJ_per_mol": -8.6}]}, {"species": "[HfF₆]²⁻", "spin": "singlet", "coordination_number": 6, "shape": "octahedral", "bonds_to_the_centre": [{"donor": "F", "B3LYP-D4_lengths_Å": [2.032, 2.032, 2.032, 2.032, 2.033, 2.033], "ωB97M-V_bond_orders": [0.59, 0.59, 0.59, 0.59, 0.59, 0.58]}], "ωB97M-V_charges_e": {"Hf": 1.85, "F, on average": -0.64}, "ωB97M-V_levels_eV": {"highest filled": -11.997, "lowest empty": 1.024}, "ωB97M-V_dipole_D": 0.01, "ωB97M-V_SMD_solvation_energy_kJ_per_mol": -810.1, "CCSD_T1_diagnostic": 0.0153, "B3LYP-D4_zero_point_energy_kJ_per_mol": 25.3, "B3LYP-D4_symmetric_stretch_of_the_bonds_to_the_centre_cm⁻¹": 547, "symmetry_number": 24, "searched": {"relaxations by the learned potential": 704, "constitutions ranked by DFT": 14, "forms that DFT began to relax": 2}, "B3LYP-D4_harmonic_wavenumbers_cm⁻¹": "101 109 110 163 166 167 203 205 206 448 449 449 456 456 547", "B3LYP-D4_atoms_Å": "Hf 0.000 0.000 0.000; F -0.988 -1.177 -1.331; F 1.678 -0.118 -1.141; F -0.584 1.651 -1.032; F -1.677 0.120 1.141; F 0.988 1.177 1.331; F 0.582 -1.653 1.029", "its_clusters_with_outer_waters": [{"hydrogen_bonds_given_to_the_outer_waters": 0, "hydrogen_bonds_taken_from_them": 8, "ωB97M-V_charge_on_them_e": -0.37, "B3LYP-D4_bonds_to_the_centre_Å": {"F": [2.0, 2.023, 2.024, 2.046, 2.05, 2.056]}, "ωB97M-V_chemical_potential_less_that_with_no_outer_waters_kJ_per_mol": -19.4}], "the_first_cluster's_B3LYP-D4_atoms_Å": "Hf 0.000 0.000 0.000; F -1.753 -0.824 -0.673; F 0.782 -0.340 -1.836; F -0.683 1.817 -0.482; F -0.892 0.007 1.842; F 1.684 0.851 0.730; F 0.791 -1.821 0.532; O 1.211 -4.315 -0.405; H 1.914 -4.700 0.168; H 1.108 -3.400 -0.067; O 0.181 -2.711 4.410; H 0.236 -1.734 4.516; H -0.544 -2.822 3.748; O -2.104 -3.201 -1.985; H -2.125 -2.337 -1.527; H -1.205 -3.204 -2.387; O 2.301 -2.685 2.650; H 1.793 -2.383 1.867; H 1.598 -2.795 3.340; O 3.108 -5.058 1.507; H 2.812 -5.806 2.048; H 2.856 -4.252 2.024; O -1.819 -2.694 2.470; H -1.675 -3.303 1.705; H -1.585 -1.804 2.149; O -1.485 -4.528 0.404; H -0.523 -4.620 0.228; H -1.813 -4.120 -0.431; O -0.252 1.978 6.192; H -0.033 1.298 5.509; H -0.485 1.466 6.981; O 0.372 0.098 4.284; H -0.160 0.139 3.462; H 1.304 0.150 3.955; O 2.872 0.043 3.095; H 2.547 0.386 2.237; H 2.826 -0.933 2.988; O -2.981 0.295 -2.901; H -2.553 -0.085 -2.109; H -3.073 -0.457 -3.505; O 0.570 -2.971 -2.851; H 0.699 -2.053 -2.537; H 0.951 -3.527 -2.141"}], "run_times": ["a search by a learned potential (OrbMol-v2, with a cheap continuum), with single points by B3LYP-D4 in C-PCM water in PySCF, 4 runs (2 to 14 atoms): 18 to 74 s each on 8 vCPUs (AMD EPYC).", "relaxation of the likeliest forms by B3LYP-D4 in C-PCM water, in PySCF, 6 runs (2 to 8 atoms): 16 to 115 s each on 4 vCPUs (AMD EPYC, Intel Xeon).", "a search by a learned potential (OrbMol-v2, with a cheap continuum), with single points and forces by B3LYP-D4 in C-PCM water in PySCF, 2 runs (13 to 14 atoms): 115 to 136 s each on 8 vCPUs (AMD EPYC).", "a search by a learned potential (OrbMol-v2, with a cheap continuum and a closed-shell stand-in for the centre), with single points and forces by B3LYP-D4 in C-PCM water in PySCF, 4 runs (10 to 14 atoms): 71 to 165 s each on 8 vCPUs (AMD EPYC).", "vibrations by B3LYP-D4 in C-PCM water, in PySCF, 4 runs (2 to 8 atoms): 5 to 177 s each on 4 vCPUs (AMD EPYC, Intel Xeon).", "def2-TZVPD single points in PySCF, in four functionals in SMD water, and in ωB97M-V also in C-PCM and a vacuum, 4 runs (2 to 8 atoms): 9 to 168 s each on 4 vCPUs (AMD EPYC).", "a search for forms with more bound waters by a learned potential (OrbMol-v2, with a cheap continuum), with single points by B3LYP-D4 in C-PCM water in PySCF, 2 runs (13 to 14 atoms): 45 to 50 s each on 8 vCPUs (AMD EPYC, Intel Xeon).", "a search of outer waters by a learned potential (OrbMol-v2, with a cheap continuum), 5 runs (38 to 44 atoms): 374 to 795 s each on 32 vCPUs (AMD EPYC, Intel Xeon).", "relaxation with outer waters by B3LYP-D4 in C-PCM water, in PySCF, 7 runs (38 to 44 atoms): 313 to 1,174 s each on 16 vCPUs (AMD EPYC, Intel Xeon).", "a search of outer waters by a learned potential (OrbMol-v2, with a cheap continuum), with a closed-shell stand-in for the centre, 2 runs (43 to 44 atoms): 822 to 948 s each on 32 vCPUs (AMD EPYC).", "vibrations with outer waters by B3LYP-D4 in C-PCM water, in PySCF, 5 runs (38 to 44 atoms): 856 to 1,988 s each on 32 vCPUs (AMD EPYC).", "def2-TZVPD single points in PySCF, in three functionals in SMD water, 2 runs (43 to 44 atoms): 735 to 775 s each on 16 vCPUs (AMD EPYC, Intel Xeon).", "def2-TZVPD single points in PySCF, in three functionals in SMD water, 3 runs (38 atoms): 551 to 857 s each on 8 vCPUs (AMD EPYC, Intel Xeon)."]}